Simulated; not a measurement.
{"formula": "Rb6MnCl8", "space_group": "Fm-3m", "property": "relaxed structure and formation energy", "method": {"name": "r²SCAN+U+rVV10 (U = 1.7 eV on Mn)", "program": "dft", "known_error": "On oxides and halides with a U in our tests, it missed measured formation enthalpies by 0.03 eV per atom and volumes by 2% on average. Its competing phases and elements may have used any of our builds. Put on one zero, their energies agreed within 0.13 meV per atom in nine of ten, but about one magnetic run in fifty ended in another state."}, "notes": ["A learned potential took the relaxation's first steps, and DFT finished it. No distortion of lower symmetry was looked for, except any that an order of spins or orbitals brings, so the crystal may be unstable against one.", "The hull is built from a list of measured and predicted phases of these elements, in the same method. Most of those were relaxed by a learned potential and then loosely by DFT, which in a few left the potential's cell as it was.", "The energies of the metals with a U, and of O₂, F₂ and Cl₂, each have a shift that is fitted to measured formation enthalpies.", "A label such as Cl1 counts that element's sites, in the structure's order.", "The formation energy is relative to bcc Rb, Mn's fitted energy and Cl₂'s fitted energy.", "Our list of phases has no other structure of this formula, so none was compared.", "In our tests on five chlorides and bromides, the gap in r²SCAN with a U was up to 1.5 eV too narrow.", "r²SCAN+U+rVV10 can choose the wrong magnetic order, or give one to a crystal that really has none."], "caution": "Some of these results are doubtful; see the notes after them.", "structure": {"cell": {"a": 12.853}, "sites": [["Rb", "24d", 0, 0.25, 0.25], ["Mn", "4a", 0, 0, 0], ["Cl", "8c", 0.25, 0.25, 0.25], ["Cl", "24e", 0.2021, 0, 0]], "relaxed_in": "r²SCAN+U+rVV10 (U = 1.7 eV on Mn)", "before_relaxation": {"source": "a guess, made by putting other elements into another crystal's structure, and relaxing or resizing it with learned potentials", "space_group": "Fm-3m", "cell": {"a": 12.956}, "sites": [["Rb", "24d", 0, 0.25, 0.25], ["Mn", "4a", 0, 0, 0], ["Cl", "8c", 0.25, 0.25, 0.25], ["Cl", "24e", 0.2003, 0, 0]]}}, "values": {"formation_energy_eV_per_atom": -2.097, "energy_above_hull_meV_per_atom": 36, "band_gap_eV": 4.08, "gap_is_direct": false, "least_direct_gap_eV": 4.11, "density_g_per_cm3": 2.66, "volume_Å3_per_atom": 35.39, "magnetic_order": "ferromagnetic", "kind_of_order_is_decided_in_this_method": false, "net_moment_μB_per_formula_unit": 5.0, "dimensions_of_bonding": 3, "is_polar": false, "nearest_neighbours_Å": {"Mn–Cl": 2.6, "Rb–Cl": 3.21}, "neighbours": {"Rb": "6 Cl (2 at 3.21 and 4 at 3.27 Å) [RbCl₆ octahedron, angles 68 to 112°]", "Mn": "6 Cl at 2.60 Å [MnCl₆ octahedron]", "Cl1": "6 Rb at 3.21 Å", "Cl2": "1 Mn at 2.60 Å and 4 Rb at 3.27 Å"}, "lowest_mixture_of_other_formulas": [{"formula": "RbCl", "space_group": "Pm-3m", "share_of_atoms": 0.533, "formation_energy_eV_per_atom": -2.226, "structure_is_from": "the Materials Project"}, {"formula": "Rb2MnCl4", "space_group": "I4/mmm", "share_of_atoms": 0.467, "formation_energy_eV_per_atom": -2.027, "structure_is_from": "the Materials Project"}], "energy_above_that_mixture_meV_per_atom": 36}, "notes_on_the_results": {"notes": ["The RbCl in the mixture lies 5 meV per atom below its usual form, which is in space group Fm-3m (COD 9009736).", "The relaxed crystal is itself among the listed phases, one built by analogy with a form of Na₆MnCl₈.", "The magnetic order is undecided, since the lowest states are too close to rank with confidence. The spins lie 9.1 Å or more apart and hardly couple, so they would be paramagnetic at all but the lowest temperatures.", "The gap depends on the order: in r²SCAN+U+rVV10 and on the same k-points, another state, with opposed spins and no net moment, has a gap that is 0.10 eV wider.", "Occupations of the d shells' natural orbitals, out of 1 for each spin, with U = 1.7 eV on Mn: Mn, majority 1.00 × 5 and minority 0.08 × 2, 0.02 × 3.", "The band gap is indirect, from X to Γ. Both edges of the gap belong to the majority spin. The least direct gap within one spin lies at Γ."]}, "run_times": {"relaxation_and_ground_state": ["The learned potential PET-OMat, first guess at the structure, which DFT may not use (15 atoms): 8 s on 4 vCPUs (AMD EPYC).", "r²SCAN+U+rVV10 single point, 4 runs (spin-polarised): from 12 s (15 atoms, 16 k-points) to 41 s (30 atoms, 8 k-points, light settings) on 4 vCPUs (Intel Xeon), summing to 98 s.", "r²SCAN+U+rVV10 single point (30 atoms, 16 k-points, spin-polarised, light settings): 18 s on 16 vCPUs (Intel Xeon).", "r²SCAN+U+rVV10 relaxation, 3 runs (spin-polarised): from 14 s (15 atoms, 4×4×4 k-mesh, 2 steps) to 28 s (30 atoms, 32 k-points, 2 steps) on 16 vCPUs (Intel Xeon), summing to 58 s.", "r²SCAN+U+rVV10 single point with band energies, 2 runs (15 atoms, 4×4×4 k-mesh, spin-polarised): 12 s (bands at 11 k-points) and 18 s (bands at 22 k-points) on 16 vCPUs (Intel Xeon).", "Together these used 35 vCPU-minutes."]}}